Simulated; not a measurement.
{"formula": "Co2Ge3", "space_group": "C2/c", "property": "electric field gradients and quadrupole couplings", "method": {"name": "r²SCAN", "program": "dft", "known_error": "In our tests on 74 crystals, none a known magnet or with a U, 83 quadrupole couplings lay typically 10% from the measured ones, but small ones can be far off, and in four salts with nearly degenerate d orbitals Fe's Mössbauer splittings were mostly 1.6 to 3 times too large."}, "notes": ["The gradients are for atoms at rest. Vzz is the tensor's principal value of largest size. A coupling is the size of eQVzz/h, for the isotope's tabulated quadrupole moment Q (Stone, IAEA, INDC(NDS)-0833, 2021). A site's number counts its element's sites in the structure's order.", "The gradients are those of the magnetic state, whose order, uneven filling of the orbitals or slight distortion can give a site a gradient or an asymmetry that the structure's symmetry forbids. Where it makes a site's atoms differ, the largest is given. An NQR line leaves out the hyperfine field of that order, which would split it.", "The remaining notes are on the crystal's structure and ground state.", "r²SCAN puts the magnetic metals Cr, Fe and Co too low in energy beside many of their compounds, so one that has been made can seem unstable, most of all where that element is among its competing phases.", "r²SCAN can give a metal moments that are too large, or that the real one lacks, and can choose the wrong order."], "caution": "Some of these results are doubtful; see the notes after them.", "structure": {"cell": {"a": 10.642, "b": 5.028, "c": 6.588, "beta": 123.76}, "sites": [["Co", "8f", 0.0666, 0.2392, 0.4962], ["Ge", "4e", 0, 0.6186, 0.25], ["Ge", "8f", 0.1855, 0.103, 0.2806]], "relaxed_in": "r²SCAN", "starting_structure": "a calculated one from the Open Quantum Materials Database"}, "values": {"sites": {"Co": {"Vzz_1e21_V_per_m2": -2.91, "asymmetry": 0.88, "Vzz_axis": "at 55° to its shortest bond (to Ge)", "isotope": "59Co", "quadrupole_coupling_size_MHz": 29.5, "highest_NQR_line_MHz": 5.8}, "Ge1": {"Vzz_1e21_V_per_m2": -20.3, "asymmetry": 0.95, "isotope": "73Ge", "quadrupole_coupling_size_MHz": 96.1, "highest_NQR_line_MHz": 14.8}, "Ge2": {"Vzz_1e21_V_per_m2": 19.0, "asymmetry": 0.82, "isotope": "73Ge", "quadrupole_coupling_size_MHz": 90.0, "highest_NQR_line_MHz": 14.2}}}, "ground_state": {"method": "r²SCAN", "program": "dft", "energy_above_hull_meV_per_atom": 99, "magnetic_order": "antiferromagnetic", "kind_of_order_is_decided_in_this_method": false}, "notes_on_the_results": {"notes": ["By Löwdin's projections, Co's d orbitals hold 8.01 electrons, and dxy + dx²−y² − (dxz + dyz)/2 − dz² is −0.05, with z along the axis of Vzz. These counts move charge from anions to cations, so they compare only between sites with like neighbours, and to about 0.03 electron. A positive imbalance makes Vzz more positive, but uneven p orbitals, which aren't counted, often outweigh it.", "At Ge1 and Ge2, a coarser mesh of k-points may change the gradient by up to a quarter, or by 0.04 × 10²¹ V/m² where it is small.", "Where the asymmetry is near 1, Vzz's sign and axis say little.", "The remaining notes are on the crystal's structure and ground state.", "The crystal's relaxation began in space group R-3c with 10 atoms in the primitive cell, and didn't keep that symmetry.", "Against the structure on which the magnetic orders were first compared, the lowest one's relaxation strains the crystal by up to 11.0% and shifts atoms by up to 0.24 Å.", "Relaxed from the crystal's structure, a start with parallel spins ends as low or lower, so the magnetic order is in doubt."]}, "run_times": {"this_property": ["r²SCAN single point with electric field gradients, 2 runs (20 atoms, spin-polarised): 70 s (320 k-points) and 2.9 min (672 k-points) on 16 vCPUs (AMD EPYC).", "r²SCAN single point (20 atoms, 320 k-points, spin-polarised): 82 s on 16 vCPUs (AMD EPYC).", "Together these used 87 vCPU-minutes."]}}